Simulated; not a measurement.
{"formula": "LiInWF6", "space_group": "C2/c", "property": "refractive index and optical absorption", "method": {"name": "r²SCAN+U by independent particles, moved to HSE06's gap, without excitons, local fields, phonons or spin–orbit coupling", "program": "dft", "known_error": "We have no test on magnets, and in our tests on 54 other crystals with direct gaps over 1.2 eV, it missed the refractive index measured below the gap by 3% on average."}, "notes": ["In a magnet one shift for all transitions is crude, and those within an ion's own shell, which colour many such crystals, are missing. If p, d or f levels of W form a band edge, spin–orbit coupling mixes them, which can brighten a weak or forbidden transition, though not one that parity forbids, and can shrink the spread between polarisations.", "Spin–orbit coupling, which is left out, may change the gap and this spectrum.", "The onsets share the error of HSE06's gap. In our one test on a magnet of a 4d or 5d metal HSE06's gap was about 2 eV wider than the measured one, and in 44 magnetic insulators of 3d metals it missed by 0.7 eV on average.", "Coordinates of k are in the reciprocal axes of the conventional cell.", "The remaining notes are on the crystal's structure and ground state.", "The gap in r²SCAN+U may be too narrow, but a U on Mo or W can also open a gap in a crystal that is really a metal.", "The magnetic orders were compared without spin–orbit coupling, which is strong on W, and can change which is lowest.", "r²SCAN+U can choose the wrong magnetic order, or give one to a crystal that really has none.", "With a U, an order of the d orbitals can distort a crystal far more than it really does."], "caution": "Some of these results are doubtful; see the notes after them.", "values": {"refractive_index_at_long_wavelengths": 1.69, "electronic_permittivity": 2.85, "refractive_index_at_589_nm": 1.78, "refractive_index_at_589_nm_by_polarisation": {"at 41° from c": 1.73, "along b": 1.76, "at 42° from a": 1.85}, "birefringence_at_long_wavelengths": 0.042, "birefringence_at_589_nm": 0.123, "abbe_number": null, "onset_of_direct_absorption_at_1_per_μm_eV": 2.17, "onset_above_band_gap_eV": 0.07, "onset_of_direct_absorption_at_10_per_μm_eV": 4.08, "direct_absorption_at_589_nm_per_μm": 0.11, "efficiency_of_an_ideal_solar_cell_0.5_μm_thick_by_direct_absorption_percent": 8.1}, "structure": {"cell": {"a": 5.473, "b": 9.058, "c": 11.945, "beta": 90.77}, "sites": [["Li", "4e", 0, 0.3139, 0.25], ["In", "4a", 0, 0, 0], ["W", "4e", 0, 0.6567, 0.25], ["F", "8f", 0.1359, 0.49, 0.3374], ["F", "8f", 0.184, 0.204, 0.843], ["F", "8f", 0.1883, 0.1681, 0.3387]], "relaxed_in": "r²SCAN+U (U = 3 eV on W)", "starting_structure": "a calculated one from the Alexandria database"}, "ground_state": {"method": "r²SCAN+U", "program": "dft", "energy_above_hull_meV_per_atom": 121, "magnetic_order": "ferromagnetic", "kind_of_order_is_decided_in_this_method": false}, "notes_on_the_results": {"notes": ["Every transition is moved down by 0.17 eV, which makes the least direct gap 2.10 eV, as in HSE06. That is also its band gap.", "The transition across r²SCAN+U's least direct gap, at the zone-boundary point k = (0, 1, 0), is weak: its Kane energy 2|p|²/m is 0.06 eV, as a mean over polarisations. The first transition at that point whose mean Kane energy is 1 eV or more lies 2.29 eV higher.", "Some polarisation reaches 1 per μm at 2.14 eV, but from 2.42 to 2.99 eV none does, and only at 3.23 eV do they all. The first polarisation lies at 35° from c and the last at 37° from a, 87° apart. In between, the strongest absorption falls back to 0.00 per μm, at 2.68 eV.", "Up to 9 eV, the mean ε₂, smoothed by 0.1 eV, has 6 peaks, of which the lowest in energy and the most prominent are 0.57 at 3.3 eV, 2.8 at 5.0 eV, 3.3 at 6.5 eV and 2.1 at 8.6 eV.", "Light of 589 nm lies above the direct gap, so the index there is the real part of a complex one, which we haven't tested and which can change fast with the wavelength. The mean index rises by 0.0219 from 656 to 486 nm, for an Abbe number of 35.7, which doesn't count, since the crystal absorbs at or near those wavelengths.", "Sunlight (AM1.5G) offers 12.5 mA/cm² above the band gap of 2.10 eV, of which a film 500 nm thick on a mirror, with no reflection at its front, absorbs 4.9. With only the radiative loss of a perfect absorber with that gap, a film's efficiency would be 8.1%.", "A weaker band lies below the main absorption, and the onset at 1 per μm may be either's.", "The remaining notes are on the crystal's structure and ground state.", "The crystal's relaxation began in space group P-31c with 18 atoms in the primitive cell, and didn't keep that symmetry.", "The lowest calculated mixture of competing phases rests on the fitted energy of W, with which that metal's compounds are usually off by 0.1 eV for each of its atoms, and seldom by over 0.3. Alloys and other metal-rich compounds of W are left out in r²SCAN+U, and one of them might lower the mixture.", "The magnetic order is undecided, since the lowest states are too close to rank with confidence.", "The gap depends on the order: in r²SCAN+U and on the same k-points, another state, with opposed spins and no net moment, has a gap that is 0.16 eV wider."]}, "run_times": {"this_property": ["HSE06 single point with band energies, 2 runs (18 atoms, 30 k-points, bands at 5 k-points, spin-polarised): 32 to 71 s each on 16 vCPUs.", "PBEsol+U single point, 2 runs (18 atoms, 12 k-points, spin-polarised): 11 s each on 4 vCPUs (Intel Xeon).", "PBEsol+U search for the lowest filling of the orbitals (18 atoms, 12 k-points, spin-polarised, light settings): 2.9 min on 4 vCPUs (Intel Xeon).", "r²SCAN+U single point with independent-particle optics (18 atoms, 120 k-points, 60-point k-mesh for the optics, 145 bands, k·p interpolation between the k-points, spin-polarised): 48 s on 16 vCPUs (Intel Xeon).", "r²SCAN+U single point with independent-particle optics (18 atoms, 120 k-points, 1 k-point for the optics, 38 empty bands, spin-polarised): 20 s on 16 vCPUs (AMD EPYC).", "Together these used 58 vCPU-minutes."]}}